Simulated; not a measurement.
{"formula": "CaLa2ZrO6", "space_group": "R-3", "property": "infrared spectrum", "method": {"name": "r²SCAN, from the harmonic vibrations at Γ and the Born charges", "program": "dft", "known_error": "In our tests of r²SCAN on 200 measured infrared and Raman lines of 41 crystals, half of the frequencies were within 1.6% and nine in ten within 7%, soft ones worst, but no intensity was compared with a measurement."}, "notes": ["By symmetry, the optical modes are 4Ag + 4Eg, seen in Raman spectra alone; and 5Au + 5Eu, seen in infrared spectra alone.", "Only a few kinds of bond are examined in naming a mode's motion, so it may also stretch others.", "The lines are at their harmonic, transverse frequencies. Stability away from Γ wasn't calculated. Intensities are areas, averaged over directions and for a mole of the formula as it's written. A relative one has the largest as 100, and is null where symmetry forbids the line. Brackets give the direction of the field that is absorbed. Only the main shares of the kinetic energy are given.", "The remaining notes are on the crystal's structure and ground state.", "The gap in r²SCAN is typically 20 to 30% too narrow, by our tests."], "values": {"infrared_active_lines": 10, "strongest_line_cm-1": 324, "its_intensity_km_per_mol": 4938, "total_intensity_km_per_mol": 10319, "highest_polar_longitudinal_frequency_cm-1": 639, "lines": [{"frequency_cm-1": 64, "symmetry": "Au (∥ c)", "relative_intensity": 26, "raman_active": false, "kinetic_energy": "O 63%, La 32%", "motion": "stretches La–O"}, {"frequency_cm-1": 88, "symmetry": "Ag", "relative_intensity": null, "raman_active": true, "kinetic_energy": "La 96%"}, {"frequency_cm-1": 98, "symmetry": "Eg", "relative_intensity": null, "raman_active": true, "kinetic_energy": "La 52%, O 48%", "motion": "stretches La–O"}, {"frequency_cm-1": 111, "symmetry": "Eu (⊥ c)", "relative_intensity": 15, "raman_active": false, "kinetic_energy": "O 68%, La 21%", "motion": "stretches La–O"}, {"frequency_cm-1": 209, "symmetry": "Eg", "relative_intensity": null, "raman_active": true, "kinetic_energy": "O 52%, La 48%"}, {"frequency_cm-1": 214, "symmetry": "Eu (⊥ c)", "relative_intensity": 6, "raman_active": false, "kinetic_energy": "Zr 38%, O 36%, La 17%"}, {"frequency_cm-1": 225, "symmetry": "Au (∥ c)", "relative_intensity": 9, "raman_active": false, "kinetic_energy": "Ca 60%, O 24%"}, {"frequency_cm-1": 283, "symmetry": "Au (∥ c)", "relative_intensity": 2, "raman_active": false, "kinetic_energy": "Zr 65%, Ca 26%"}, {"frequency_cm-1": 291, "symmetry": "Eu (⊥ c)", "relative_intensity": 10, "raman_active": false, "kinetic_energy": "Ca 75%"}, {"frequency_cm-1": 324, "symmetry": "Eu (⊥ c)", "relative_intensity": 100, "raman_active": false, "kinetic_energy": "O 74%, Zr 16%", "motion": "bends ZrO₆ groups"}, {"frequency_cm-1": 336, "symmetry": "Ag", "relative_intensity": null, "raman_active": true, "kinetic_energy": "O 96%", "motion": "bends ZrO₆ groups"}, {"frequency_cm-1": 375, "symmetry": "Ag", "relative_intensity": null, "raman_active": true, "kinetic_energy": "O 100%", "motion": "turns ZrO₆ groups"}, {"frequency_cm-1": 404, "symmetry": "Au (∥ c)", "relative_intensity": 11, "raman_active": false, "kinetic_energy": "O 92%", "motion": "bends ZrO₆ groups"}, {"frequency_cm-1": 404, "symmetry": "Eg", "relative_intensity": null, "raman_active": true, "kinetic_energy": "O 100%", "motion": "bends ZrO₆ groups"}, {"frequency_cm-1": 484, "symmetry": "Eu (⊥ c)", "relative_intensity": 19, "raman_active": false, "kinetic_energy": "O 96%", "motion": "stretches Zr–O antisymmetrically"}, {"frequency_cm-1": 491, "symmetry": "Eg", "relative_intensity": null, "raman_active": true, "kinetic_energy": "O 100%", "motion": "stretches Zr–O antisymmetrically"}, {"frequency_cm-1": 495, "symmetry": "Au (∥ c)", "relative_intensity": 12, "raman_active": false, "kinetic_energy": "O 98%", "motion": "stretches Zr–O antisymmetrically"}, {"frequency_cm-1": 673, "symmetry": "Ag", "relative_intensity": null, "raman_active": true, "kinetic_energy": "O 100%", "motion": "stretches Zr–O symmetrically"}]}, "structure": {"cell": {"a": 5.985, "c": 14.381}, "sites": [["Ca", "3a", 0, 0, 0], ["La", "6c", 0, 0, 0.2661], ["Zr", "3b", 0, 0, 0.5], ["O", "18f", 0.04, 0.2999, 0.5868]], "relaxed_in": "r²SCAN", "starting_structure": "a calculated one from the Alexandria database"}, "ground_state": {"method": "r²SCAN", "program": "dft", "energy_above_hull_meV_per_atom": 39, "magnetic_order": "none"}, "notes_on_the_results": {"notes": ["The Born charges, as means over directions and each element's atoms, are 2.55 for Ca, 4.11 for La, 5.16 for Zr and −2.65 for O. A line's dipole needn't follow from the mean Born charges, since their principal values run from −3.61 to −1.99 for O."]}, "run_times": {"this_property": ["r²SCAN DFPT Γ-point phonons, permittivity and Born charges with their ground state (10 atoms, 4×4×4 k-mesh, further k-points of its own for the field's response): 22 s on 16 vCPUs (Intel Xeon)."]}}